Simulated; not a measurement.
{"formula": "Sr2MnHfS5", "space_group": "Cmc2_1", "property": "refractive index and optical absorption", "method": {"name": "r²SCAN by independent particles, moved to HSE06's gap, without excitons, local fields, phonons or spin–orbit coupling", "program": "dft", "known_error": "We have no test on magnets, and in our tests on 54 other crystals with direct gaps over 1.2 eV, it missed the refractive index measured below the gap by 3% on average."}, "notes": ["In a magnet one shift for all transitions is crude, and those within an ion's own shell, which colour many such crystals, are missing.", "The onsets share the error of HSE06's gap. In our tests on eight chalcogenides of divalent manganese, HSE06 missed the measured gap by 0.3 eV on average, and was about 1 eV too narrow in the one oxide.", "The remaining notes are on the crystal's structure and ground state.", "r²SCAN can choose the wrong magnetic order, or give one to a crystal that really has none."], "caution": "Some of these results are doubtful; see the notes after them.", "structure": {"cell": {"a": 3.903, "b": 17.074, "c": 12.56}, "sites": [["Sr", "4a", 0, 0.1006, 0], ["Sr", "4a", 0, 0.1276, 0.3618], ["Mn", "4a", 0, 0.4412, 0.2281], ["Hf", "4a", 0, 0.2136, 0.6496], ["S", "4a", 0, 0.0641, 0.6208], ["S", "4a", 0, 0.2787, 0.0122], ["S", "4a", 0, 0.302, 0.286], ["S", "4a", 0, 0.3579, 0.6728], ["S", "4a", 0, 0.5009, 0.3945]], "relaxed_in": "r²SCAN", "starting_structure": "a calculated one from the Alexandria database"}, "values": {"refractive_index_at_long_wavelengths": 2.41, "electronic_permittivity": 5.81, "refractive_index_at_589_nm": 2.6, "refractive_index_at_589_nm_by_polarisation": {"along a": 2.68, "along b": 2.63, "along c": 2.48}, "birefringence_at_long_wavelengths": 0.125, "birefringence_at_589_nm": 0.199, "abbe_number": null, "onset_of_direct_absorption_at_1_per_μm_eV": 2.38, "onset_above_band_gap_eV": 0.44, "onset_of_direct_absorption_at_10_per_μm_eV": 3.15, "direct_absorption_at_589_nm_per_μm": 0.42, "efficiency_of_an_ideal_solar_cell_0.5_μm_thick_by_direct_absorption_percent": 12.5}, "ground_state": {"method": "r²SCAN", "program": "dft", "energy_above_hull_meV_per_atom": 24, "magnetic_order": "antiferromagnetic"}, "notes_on_the_results": {"notes": ["Every transition is moved up by 0.70 eV, which makes the least direct gap 2.03 eV, as in HSE06. The band gap in HSE06 is 1.94 eV, and without phonons nothing is absorbed between the two.", "The transition across r²SCAN's least direct gap is weak: its Kane energy 2|p|²/m is 0.06 eV, as a mean over polarisations (0.15 along a, 0.00 along b and 0.02 along c). That is summed over the 2 transitions within about 0.03 eV of the lowest. The first transition at that point whose mean Kane energy is 1 eV or more lies 1.74 eV higher.", "Direct absorption that is under 1 per μm, but can still matter in a thick piece, begins at the least direct gap of 2.03 eV.", "Some polarisation reaches 1 per μm at 2.16 eV, and at 2.81 eV all of them do, a spread of 0.64 eV. By axis, it is first reached at 2.16 eV along a, 2.78 eV along b and 2.81 eV along c. In between, the strongest absorption falls back to 0.87 per μm, at 2.66 eV.", "Up to 9 eV, the mean ε₂, smoothed, has peaks of 6.8 at 4.3 eV, 6.6 at 6.3 eV and 7.0 at 7.7 eV.", "Light of 589 nm lies above the direct gap, so the index there is the real part of a complex one, which we haven't tested and which can change fast with the wavelength. The mean index rises by 0.1504 from 656 to 486 nm, for an Abbe number of 10.7, which doesn't count, since the crystal absorbs at or near those wavelengths.", "Sunlight (AM1.5G) offers 16.1 mA/cm² above the band gap of 1.94 eV, of which a film 500 nm thick on a mirror, with no reflection at its front, absorbs 8.4 by direct transitions. With only the radiative loss of a perfect absorber with that gap, a film's efficiency would be 12.5%.", "The remaining notes are on the crystal's structure and ground state.", "Without a U, the gap in r²SCAN of a compound with moments on an open d shell can be several times too narrow."]}, "run_times": {"this_property": ["HSE06 single point with band energies (36 atoms, 8 k-points, bands at 5 k-points, spin-polarised): 3.2 min on 32 vCPUs (AMD EPYC).", "r²SCAN single point with independent-particle optics, 2 runs (36 atoms, 48 k-points, spin-polarised): 4.3 min (1 k-point for the optics, 132 empty bands) and 87 min (234 empty bands) on 16 vCPUs (AMD EPYC).", "Together these used 26 vCPU-hours."]}}